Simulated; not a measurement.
{"formula": "CrPdPt3", "space_group": "C2/m", "property": "magnetic ground state among collinear orders", "method": {"name": "r²SCAN", "program": "dft", "known_error": "On metals of V to Ni other than oxides and halides in our tests, it told rightly whether a magnet has a net moment or is an antiferromagnet in 82 of 96, made strong magnets' net moments 14% too large on average, and gave moments to 13 of 22 that have no magnetic order. Its competing phases and elements may have used any of our builds. Put on one zero, their energies agreed within 0.13 meV per atom in nine of ten, but about one magnetic run in fifty ended in another state."}, "notes": ["The moments are spins alone, and a site's is that within a sphere whose radius is about 0.4 of its atom's shortest bond.", "A label such as Pt1 counts that element's sites, in the structure's order.", "The values with spin–orbit coupling rest on a further run, with no atom moved and the spins started along c. All the others leave it out.", "r²SCAN puts the magnetic metals Cr, Fe and Co too low in energy beside many of their compounds, so one that has been made can seem unstable, most of all where that element is among its competing phases.", "Plain r²SCAN's moments in the antiferromagnetic metals that we tested were about right where the measured ones are large, but 1 to 2 μB too high where those are about 2 μB or less. Plain r²SCAN also gives moments, small or large, to many metals that have no magnetic order."], "caution": "Some of these results are doubtful; see the notes after them.", "structure": {"cell": {"a": 8.777, "b": 3.89, "c": 8.692, "beta": 89.68}, "sites": [["Cr", "4i", 0.1539, 0, 0.0507], ["Pd", "4i", 0.0476, 0, 0.3446], ["Pt", "4i", 0.2573, 0, 0.7611], ["Pt", "4i", 0.3489, 0, 0.4484], ["Pt", "4i", 0.4424, 0, 0.1419]], "relaxed_in": "r²SCAN", "starting_structure": "a calculated one from the Alexandria database"}, "values": {"magnetic_order": "antiferromagnetic", "kind_of_order_is_decided_in_this_method": true, "net_moment_μB_per_formula_unit": 0.0, "site_moments_μB": {"Cr": [2.92, -2.92], "Pt1": [0.07, -0.07]}, "with_spin_orbit": {"sizes_of_spin_moments_μB": {"Cr": 2.92}}, "without_it_on_the_same_k_points": {"sizes_of_spin_moments_μB": {"Cr": 2.92}}, "list_of_orders": [{"order": "spins opposed in all of the Cr–Cr pairs at 2.75 Å, all at 2.83 Å and none at 8.15 Å", "energy_meV_per_magnetic_atom": -172}, {"order": "the ground state's order (spins opposed in none of the Cr–Cr pairs at 2.75 Å, all at 2.83 Å and all at 8.15 Å)", "energy_meV_per_magnetic_atom": -168}, {"order": "spins opposed in half of the Cr–Cr pairs at 2.75 Å, all at 2.83 Å and none at 8.15 Å", "energy_meV_per_magnetic_atom": -160}, {"order": "spins opposed in all of the Cr–Cr pairs at 2.75 Å, all at 2.83 Å and all at 8.15 Å", "energy_meV_per_magnetic_atom": -153}, {"order": "parallel spins", "energy_meV_per_magnetic_atom": 0}]}, "ground_state": {"method": "r²SCAN", "program": "dft", "energy_above_hull_meV_per_atom": 57}, "notes_on_the_results": {"notes": ["By their coarse meshes of k-points, the list's energies can be several meV off.", "Spins are opposed in all of the Cr–Cr pairs at 2.72 Å and in none at 2.85 Å.", "This is the lowest state found from 14 collinear starts. The list's distances and energies, per Cr, are from rougher runs with fewer k-points, on the structure relaxed from parallel spins. With the two compared states relaxed and with the full k-points, this state lies 191 meV per Cr below parallel spins. The order that is lowest in the list has no final run to set against this one, so the pattern of the opposed spins is in doubt. The list leaves out further states, from −152 up.", "By our own fit to the orders' energies, the Cr–Cr pairs at 2.75 Å favour opposed spins, yet this order has them parallel. So a non-collinear order, which this search leaves out, may be lower."]}}